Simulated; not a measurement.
{"formula": "Rb3PaS4", "space_group": "Cmmm", "property": "orbital make-up of the electronic states", "method": {"name": "r²SCAN+rVV10, with Löwdin's projections of the states", "program": "our DFT code", "known_error": "In our tests on 61 crystals, our DFT code and VASP agreed within 0.05 eV on a centre and 1 point on a share nine times in ten, but another choice of orbitals often changes a share by 10 to 60% of itself, and typically moves a centre by 0.1 eV, or by 0.3 for an early metal's d and 0.7 for a metal's p."}, "notes": ["Our DFT code projects the states on free atoms' orbitals, made orthogonal by Löwdin's method, and our own script averages over energy, so counts and shares are approximate.", "A shell's centre is the mean energy of the middle 80% of its filled states, over all its element's atoms, and its marks are the means around their 10% and 90% points. Its count includes its share of the bonds, so a formally empty shell has one too.", "Energies are from the valence-band top, and states are counted down to −12 eV, or −17 for Rb 4p, Pa 6d and S 3p. A shell may have gaps between its marks, so its centre is a mean and needn't be a level. Weight in a distant band can pull a mark far out, and the centre too.", "In reality the 5f states of Pa are much changed by spin–orbit coupling and by correlation, which are left out, so their figures are only a rough guide.", "The shares of the highest filled and the lowest empty state are means over any states that are degenerate with them. Those within 0.3 eV can differ, since a flatter band nearby can outweigh that state.", "The rest of the states lies in shells that aren't named, such as most elements' outer s, or in no orbital, as between the atoms. Most metals' empty p shells aren't projected on, so their neighbours' counts and shares take in part of that weight.", "The d shell of Pa is wide enough to take in part of the neighbours' states, so its weight in the filled states can be too high.", "These states are calculated without spin–orbit coupling, which would split Rb 4p.", "The remaining notes are on the crystal's structure and ground state.", "Few compounds of Pa have been made, so a missing competing phase is likelier than usual.", "The gap in r²SCAN+rVV10 is typically 20 to 30% too narrow, by our tests.", "With spin–orbit coupling a gap in r²SCAN+rVV10 is usually too narrow, so it needn't be nearer the real one than the gap without."], "caution": "The crystal's structure or ground state is in some doubt; see the notes after the results.", "values": {"filled_shells": {"Rb 4p": {"electrons_per_atom": 6.0, "centre_eV": -10.24, "lower_mark_eV": -11.5, "upper_mark_eV": -9.4}, "Pa 6d": {"electrons_per_atom": 2.7, "centre_eV": null, "lower_mark_eV": null, "upper_mark_eV": -1.4}, "Pa 5f": {"electrons_per_atom": 1.7, "centre_eV": -0.99, "lower_mark_eV": -2.8, "upper_mark_eV": -0.6}, "S 3p": {"electrons_per_atom": 4.8, "centre_eV": -1.39, "lower_mark_eV": -2.6, "upper_mark_eV": -0.4}}, "shares_within_0.3_eV_of_the_valence_band_top_percent": {"S 3p": 95, "Pa 5f": 2, "Pa 6d": 1, "the rest": 3}, "shares_within_0.3_eV_of_the_conduction_band_bottom_percent": {"Pa 5f": 95, "S 3p": 2, "Pa 6d": 2, "the rest": 2}, "shares_of_the_highest_filled_state_percent": {"S 3p": 97, "the rest": 2}, "shares_of_the_lowest_empty_state_percent": {"Pa 5f": 96, "S 3p": 1, "the rest": 3}}, "structure": {"cell": {"a": 9.187, "b": 12.839, "c": 4.231}, "sites": [["Rb", "2a", 0, 0, 0], ["Rb", "4f", 0.25, 0.25, 0.5], ["Pa", "2b", 0.5, 0, 0], ["S", "4h", 0.3048, 0, 0.5], ["S", "4i", 0, 0.302, 0]], "relaxed_in": "r²SCAN+rVV10", "starting_structure": "a calculated one from the Open Quantum Materials Database"}, "ground_state": {"method": "r²SCAN+rVV10", "program": "our DFT code", "energy_above_hull_meV_per_atom": 43, "magnetic_order": "none"}, "notes_on_the_results": {"notes": ["Part of Pa 6d lies far down, among the s bands, which pull its lower mark down to −11.5 eV, and can pull its centre too, which comes out at −3.74 eV, so neither is given as a value.", "The highest energy at which Rb 4p holds most of the states is −8.89 eV, and the next band begins 5.75 eV above that.", "The remaining notes are on the crystal's structure and ground state.", "The crystal lies 43 meV per atom above another structure of this formula, one built by analogy with a form of Rb₃US₄, in space group P2/c."]}, "run_times": {"this_property": ["Our DFT code, r²SCAN+rVV10 single point with density of states (8 atoms, 96 k-points, 832-point k-mesh for the density of states): 32 s on 16 vCPUs (Intel Xeon)."]}}